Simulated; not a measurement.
{"formula": "Sr5Rh2Bi", "space_group": "I4/mcm", "property": "electric field gradients and quadrupole couplings", "method": {"name": "r²SCAN", "program": "dft", "known_error": "In our tests on 74 crystals, 83 quadrupole couplings of various elements lay typically 10% from the measured ones, and within 25% four times in five, though small ones can be far off."}, "notes": ["The gradients are for atoms at rest. Vzz is the tensor's principal value of largest size. A coupling is the size of eQVzz/h, for the isotope's tabulated quadrupole moment Q (Stone, IAEA, INDC(NDS)-0833, 2021, and for Bi arXiv:2503.19488). A site's number counts its element's sites in the structure's order. The gradients are calculated with harder PAW data than usual, which can change the gradients at elements other than Bi by about a tenth.", "Spin–orbit coupling is left out, which can move the gradients at and beside Bi. In our tests it moved some heavy elements' by next to nothing, and Bi's in Bi₂Se₃ by over half."], "caution": "Some of these results are doubtful; see the notes after them.", "values": {"sites": {"Sr1": {"Vzz_1e21_V_per_m2": 7.44, "asymmetry": 0.0, "isotope": "87Sr", "quadrupole_coupling_size_MHz": 54.9, "highest_NQR_line_MHz": 9.15}, "Sr2": {"Vzz_1e21_V_per_m2": -2.04, "asymmetry": 0.27, "isotope": "87Sr", "quadrupole_coupling_size_MHz": 15.0, "highest_NQR_line_MHz": 2.49}, "Rh": {"Vzz_1e21_V_per_m2": -2.9, "asymmetry": 0.02}, "Bi": {"Vzz_1e21_V_per_m2": 3.16, "asymmetry": 0.0, "Vzz_axis": "along c (towards a neighbouring Sr)", "isotope": "209Bi", "quadrupole_coupling_size_MHz": 32.3, "highest_NQR_line_MHz": 5.38}}}, "structure": {"cell": {"a": 8.21, "c": 15.432}, "sites": [["Sr", "4c", 0, 0, 0], ["Sr", "16l", 0.1715, 0.6715, 0.1305], ["Rh", "8h", 0.3851, 0.8851, 0], ["Bi", "4a", 0, 0, 0.25]], "relaxed_in": "r²SCAN", "starting_structure": "a calculated one, made by putting other elements into a structure from the Materials Project or the Crystallography Open Database and relaxing it with the learned potential PET-OMat"}, "ground_state": {"method": "r²SCAN", "program": "dft", "energy_above_hull_meV_per_atom": 0, "magnetic_order": "none"}, "notes_on_the_results": {"notes": ["By Löwdin's projections, Bi's p orbital along the axis of Vzz holds 1.28 electrons, and the two across it 1.31 each on average. These counts move charge from anions to cations, so they compare only between sites with like neighbours, and to about 0.03 electron. In our tests an imbalance of under 0.2 electron followed the gradient poorly.", "At Sr1, Sr2 and Rh, a coarser mesh of k-points may change the gradient by up to a quarter, or by 0.04 × 10²¹ V/m² where it is small."]}, "run_times": {"this_property": ["r²SCAN single point with electric field gradients, 2 runs (16 atoms, 800 eV cutoff): 19 s (200 k-points) and 31 s (432 k-points) on 16 vCPUs (AMD EPYC).", "r²SCAN single point (16 atoms, 200 k-points): 10 s on 16 vCPUs (AMD EPYC).", "Together these used 16 vCPU-minutes."]}}